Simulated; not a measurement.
{"material": "amorphous Zr₄₄Ge₃₇Hf₁₉ oxide", "family": "optical oxide films and glasses", "design": {"base": "Zr", "second": "Hf", "second_percent": 19, "third": "Ge", "third_percent": 37, "fourth": null, "fourth_percent": 0}, "nominal_atomic_percent": {"Ge": 12.33, "Hf": 6.33, "O": 66.67, "Zr": 14.67}, "method": "One cell of this glass, which learned potentials quenched from the melt and DFT then relaxed. One cell's values scatter about the glass's. Springs kept the hot anions from pairing. So fast a quench leaves more disorder than a real glass has, and the composition may really crystallise or unmix. VASP then calculated the cells in r²SCAN+rVV10 at one k-point, without spin. A cell counts as relaxed if no force is over 0.15 eV/Å. A learned potential proposes how the ions follow a strain or a field, and directions in which it slides are pinned. That can leave one cell's modulus a fifth too high. The moduli are Voigt's averages, an upper bound. Neighbours are counted within 1.32 times the cation's usual distance to its three nearest anions, and their means are over the cations. The mean bond length averages each kind of bond's median. The formation energy is from the elements' crystals and molecules, whose runs had their own cutoff and k-meshes, with no correction. The electrons' responses are plain r²SCAN's. The spectrum is of independent electrons on a finer mesh, with the empty bands raised by HSE06's shift. Tauc's line is fitted where α is 30,000 to 200,000 per cm, and no gap is given where it ends well below the cells' lowest transitions. The index is at 633 nm, from ε∞ in a finite field, with that spectrum's dispersion.", "check_against_measurements": {"summary": "Against measurements on dense films and bulk glasses of oxides and oxynitrides, this method's mean error, and its root-mean-square error in a change, were: density 1% low and 5% (45 cases); Young's modulus 18% low and 21% (29 cases); index 1% high and 3% (34 cases); dielectric constant κ 3% low and 37% (76 cases); Tauc gap 13% low and 23% (31 cases, and 1 with no value). Over amorphous materials of all sorts, they were 1% high and 2% for 50 bond lengths, and 1% high and 13% for 53 coordination numbers. No formation energy or thermal conductivity was compared.", "properties": {"density": {"bar": "met", "least_change_taken_as_resolved": "12%"}, "Young's modulus": {"bar": "missed, with an error in a change of 21% (23% among films), against a bar of 11% and 64% for predicting no change", "least_change_taken_as_resolved": "26%"}, "refractive index": {"bar": "missed, with an error in a change of 4.1% among films, against a bar of 3.5% and 19% for predicting no change", "least_change_taken_as_resolved": "7%"}, "dielectric constant κ": {"bar": "missed, with an error in a change of 37% (45% among films), against a bar of 15% and 90% for predicting no change", "least_change_taken_as_resolved": "57%"}, "Tauc gap": {"bar": "missed, with an error in a change of 23%, against a bar of 9% and 39% for predicting no change", "least_change_taken_as_resolved": "26%"}, "mean bond length": {"bar": "missed, with an error in a change of 2.7% among films, against a bar of 2% and 22% for predicting no change", "least_change_taken_as_resolved": "4%"}, "mean coordination number": {"bar": "missed, with an error in a change of 13% (15% among films), against a bar of 10% and 69% for predicting no change", "least_change_taken_as_resolved": "17%"}}}, "known_limit": "In the comparison with measurements, five of nine films with much La or Zr had a calculated κ of 1.6 to 1.8 times the measured one, though two of LaLuO₃ had a third too little. So a rise in κ that comes from adding either may not be real.", "atoms_in_the_cell": {"Ge": 12, "Hf": 6, "O": 66, "Zr": 15}, "density_g_per_cm3": 5.728, "youngs_modulus_gpa": 112.732, "mean_coordination": 5.667, "mean_bond_length_angstrom": 2.034, "formation_energy_ev_per_atom": -2.979, "static_dielectric_constant": 15.185, "refractive_index": 2.006, "tauc_gap_ev": 5.21, "bulk_modulus_gpa": 100.721, "shear_modulus_gpa": 42.914, "electronic_dielectric_constant": 3.908, "hse06_gap_between_levels_at_gamma_ev": 4.827, "failures": [], "structure_from_the_learned_potential": {"cubic_cell_side_angstrom": 10.85, "positions_angstrom": {"Ge": [[5.665, 4.491, 10.45], [5.45, 9.525, 9.553], [7.207, 1.632, 7.525], [1.442, 5.48, 0.375], [0.778, 9.04, 1.833], [8.483, 1.952, 2.53], [8.206, 7.671, 4.612], [9.201, 7.042, 7.986], [6.926, 0.087, 1.08], [1.293, 0.325, 10.412], [8.693, 8.3, 1.21], [9.697, 3.06, 5.96]], "Hf": [[9.055, 5.155, 10.294], [8.011, 9.752, 7.176], [3.712, 7.295, 1.007], [10.072, 4.937, 3.372], [6.722, 6.257, 2.135], [0.724, 2.965, 8.974]], "O": [[7.66, 0.318, 8.573], [5.79, 0.141, 10.572], [10.662, 5.344, 1.012], [1.664, 4.626, 9.702], [9.679, 0.015, 6.841], [9.436, 1.659, 4.969], [9.706, 6.843, 4.292], [2.965, 7.868, 5.136], [4.708, 3.154, 0.287], [8.283, 9.402, 5.013], [4.066, 7.354, 8.17], [0.756, 1.96, 0.158], [7.951, 9.666, 0.45], [10.491, 6.237, 8.859], [0.095, 9.08, 3.437], [5.609, 4.692, 3.083], [6.816, 6.557, 4.355], [5.321, 5.925, 0.574], [9.495, 0.508, 2.726], [5.726, 2.287, 8.245], [1.037, 5.804, 3.785], [0.17, 3.582, 4.601], [0.891, 6.291, 6.407], [9.809, 3.078, 2.272], [4.431, 10.361, 8.396], [3.15, 2.669, 8.582], [1.063, 0.693, 4.027], [3.023, 0.493, 10.609], [7.687, 1.652, 0.991], [2.931, 5.064, 7.191], [8.073, 6.799, 0.554], [2.144, 6.956, 10.453], [7.898, 6.096, 8.743], [5.663, 2.838, 5.594], [4.345, 10.647, 5.256], [8.089, 7.386, 6.561], [8.262, 2.946, 7.124], [10.391, 8.189, 0.943], [3.425, 4.974, 4.361], [7.839, 8.04, 2.741], [6.893, 0.496, 6.154], [2.143, 10.655, 6.574], [6.609, 8.648, 8.547], [0.228, 3.415, 7.057], [5.372, 8.03, 6.11], [1.886, 8.419, 7.744], [5.582, 5.33, 6.184], [0.862, 0.982, 8.682], [9.475, 8.747, 8.29], [2.843, 5.309, 1.452], [6.317, 10.789, 2.702], [4.743, 8.547, 10.778], [7.343, 4.273, 10.79], [1.049, 10.696, 1.387], [2.847, 2.815, 5.912], [0.74, 9.638, 9.844], [8.13, 5.022, 2.754], [4.879, 7.299, 2.729], [0.097, 9.025, 5.895], [9.837, 3.537, 9.615], [1.935, 3.027, 2.603], [4.164, 1.906, 3.561], [5.276, 4.924, 8.784], [8.843, 4.456, 5.153], [2.253, 8.184, 2.073], [7.236, 2.427, 3.651]], "Zr": [[6.865, 4.272, 4.679], [2.722, 1.034, 5.072], [4.317, 1.61, 9.736], [4.411, 3.613, 7.14], [1.677, 4.6, 5.494], [10.069, 10.607, 4.745], [0.916, 7.618, 4.761], [5.942, 6.735, 7.729], [4.618, 6.722, 4.66], [0.542, 1.718, 2.242], [3.752, 3.769, 2.677], [2.005, 6.497, 8.297], [5.819, 0.966, 4.388], [0.459, 9.952, 7.818], [3.64, 9.132, 6.823]]}}, "structure_relaxed_by_dft": {"cubic_cell_side_angstrom": 10.818, "positions_angstrom": {"Ge": [[5.639, 4.485, 10.427], [5.443, 9.507, 9.522], [7.183, 1.633, 7.525], [1.441, 5.485, 0.392], [0.773, 9.014, 1.816], [8.453, 1.955, 2.524], [8.174, 7.652, 4.599], [9.185, 7.004, 7.952], [6.925, 0.091, 1.065], [1.292, 0.321, 10.375], [8.675, 8.275, 1.187], [9.665, 3.055, 5.941]], "Hf": [[9.03, 5.122, 10.271], [7.983, 9.718, 7.16], [3.703, 7.293, 1.021], [10.05, 4.928, 3.347], [6.709, 6.245, 2.128], [0.758, 2.958, 8.951]], "O": [[7.647, 0.313, 8.566], [5.773, 0.156, 10.538], [10.626, 5.329, 1.03], [1.68, 4.63, 9.688], [9.646, 0.027, 6.817], [9.379, 1.656, 4.939], [9.679, 6.822, 4.277], [2.948, 7.838, 5.123], [4.668, 3.161, 0.33], [8.224, 9.387, 5.001], [4.058, 7.332, 8.156], [0.802, 1.977, 0.155], [7.942, 9.64, 0.414], [10.473, 6.206, 8.843], [0.048, 9.048, 3.405], [5.599, 4.683, 3.073], [6.79, 6.531, 4.34], [5.302, 5.928, 0.57], [9.455, 0.497, 2.701], [5.697, 2.285, 8.244], [1.05, 5.783, 3.763], [0.166, 3.559, 4.579], [0.882, 6.279, 6.381], [9.778, 3.081, 2.25], [4.433, 10.333, 8.344], [3.117, 2.662, 8.58], [1.043, 0.681, 4.005], [3.029, 0.438, 10.569], [7.662, 1.669, 0.977], [2.921, 5.054, 7.17], [8.042, 6.775, 0.534], [2.133, 6.97, 10.442], [7.877, 6.05, 8.705], [5.639, 2.813, 5.587], [4.327, 10.595, 5.229], [8.06, 7.359, 6.535], [8.221, 2.958, 7.098], [10.375, 8.127, 0.928], [3.426, 4.942, 4.348], [7.818, 8.022, 2.724], [6.859, 0.489, 6.159], [2.129, 10.634, 6.54], [6.608, 8.615, 8.532], [0.226, 3.417, 7.041], [5.364, 8.007, 6.096], [1.883, 8.402, 7.724], [5.559, 5.304, 6.173], [0.87, 0.978, 8.645], [9.456, 8.707, 8.26], [2.844, 5.305, 1.462], [6.314, 10.739, 2.688], [4.733, 8.543, 10.761], [7.316, 4.251, 10.768], [1.055, 10.673, 1.384], [2.831, 2.796, 5.901], [0.708, 9.602, 9.826], [8.108, 5.008, 2.746], [4.866, 7.284, 2.727], [0.084, 8.996, 5.869], [9.825, 3.51, 9.6], [1.94, 3.025, 2.613], [4.165, 1.891, 3.546], [5.248, 4.906, 8.763], [8.82, 4.459, 5.137], [2.242, 8.161, 2.126], [7.202, 2.424, 3.643]], "Zr": [[6.847, 4.257, 4.676], [2.71, 1.028, 5.031], [4.296, 1.613, 9.731], [4.395, 3.597, 7.108], [1.675, 4.585, 5.473], [10.026, 10.575, 4.72], [0.909, 7.6, 4.715], [5.933, 6.708, 7.713], [4.596, 6.695, 4.648], [0.545, 1.729, 2.233], [3.779, 3.746, 2.638], [1.997, 6.484, 8.277], [5.811, 0.935, 4.38], [0.455, 9.923, 7.788], [3.631, 9.114, 6.794]]}}, "run_times": ["melt and quench on the learned potential PET-MAD-S 1.6 (with VASP's single points, to correct its pressure), 6 runs (99 to 102 atoms): 3,666 to 9,493 s each on 4 vCPUs (AMD EPYC, Intel Xeon).", "r²SCAN+rVV10 relaxation in VASP, 6 runs (99 to 102 atoms): 424 to 1,247 s each on 16 vCPUs (AMD EPYC, Intel Xeon).", "r²SCAN response to a field in VASP, 4 runs (99 to 102 atoms): 1,141 to 6,872 s each on 16 vCPUs (AMD EPYC, Intel Xeon).", "r²SCAN+rVV10 force constants in VASP, 4 runs (99 to 102 atoms): 877 to 1,560 s each on 16 vCPUs (AMD EPYC, Intel Xeon).", "r²SCAN+rVV10 elastic constants in VASP, 6 runs (99 to 102 atoms): 1,392 to 6,627 s each on 16 vCPUs (AMD EPYC, Intel Xeon).", "HSE06 levels in VASP, 4 runs (99 to 102 atoms): 247 to 586 s each on 16 vCPUs (AMD EPYC, Intel Xeon).", "r²SCAN optical spectrum in VASP, 4 runs (99 to 102 atoms): 805 to 1,052 s each on 16 vCPUs (AMD EPYC)."]}